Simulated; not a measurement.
{"formula": "Sr3Ti2O5F4", "space_group": "I4/mmm", "property": "Seebeck coefficient against doping and temperature", "of": {"carriers": "holes"}, "method": {"name": "Boltzmann equation at a constant relaxation time, on r²SCAN's bands with spin–orbit coupling", "program": "The DFT code and BoltzTraP2 26.3.1", "known_error": "In our only tests with gaps over 1 eV in r²SCAN, on three oxides and TiCoSb, whose gaps reach 2.2 eV, it fell short of all 14 measured coefficients, typically by a third. Our checks add no k-points between the lines that a note describes, so a value can occasionally be off by several times what they show, above all where many bands cross near an edge, as in a supercell."}, "notes": ["Each mass is that of one parabolic band with as many holes and the same conductivity or Seebeck coefficient.", "While one sign of carrier conducts, the coefficient depends on how the relaxation time changes with energy, and not on its length. The second set of values has scattering in proportion to the density of states, which in doped crystals missed measurements by more, nearly always falling short, and sometimes had the wrong sign.", "The highest power factor is sought among the dopings of 10¹⁷ to 10²¹ per cm³ that give the coefficient the carriers' own sign, and leave the Fermi level within 0.5 eV of the gap.", "Doping only moves the Fermi level in the static crystal's bands, which is crude at 10²¹ per cm³. Phonon drag and polarons are left out, and whether the crystal can be so doped or so heated isn't calculated.", "The remaining notes are on the crystal's structure and ground state.", "The gap in r²SCAN is typically 20 to 30% too narrow, by our tests."], "caution": "Some of these results are doubtful; see the notes after them.", "structure": {"cell": {"a": 3.889, "c": 23.202}, "sites": [["Sr", "2a", 0, 0, 0], ["Sr", "4e", 0, 0, 0.186], ["Ti", "4e", 0, 0, 0.4174], ["O", "2b", 0, 0, 0.5], ["O", "8g", 0, 0.5, 0.0845], ["F", "4d", 0, 0.5, 0.25], ["F", "4e", 0, 0, 0.3329]], "relaxed_in": "r²SCAN", "starting_structure": "a calculated one from the Open Quantum Materials Database"}, "values": {"net_doping_per_cm3": [1e+18, 1e+19, 1e+20, 1e+21], "seebeck_coefficient_microvolt_per_K": {"300 K": [596, 399, 208, 53], "600 K": [674, 476, 279, 96], "900 K": [715, 516, 319, 128]}, "seebeck_coefficient_with_scattering_by_density_of_states_microvolt_per_K": {"300 K": [556, 359, 170, 50], "600 K": [647, 449, 256, 89], "900 K": [695, 497, 301, 118]}, "seebeck_coefficient_by_axis_microvolt_per_K": {"a": {"300 K": [596, 399, 208, 53], "600 K": [674, 476, 279, 96], "900 K": [715, 516, 319, 128]}, "c": {"300 K": [null, null, null, null], "600 K": [null, null, null, null], "900 K": [null, null, null, null]}}, "conductivity_over_relaxation_time_1e18_per_ohm_m_s": {"300 K": [0.019, 0.19, 1.9, 18], "600 K": [0.018, 0.18, 1.8, 17], "900 K": [0.018, 0.18, 1.8, 17]}, "conductivity_over_relaxation_time_by_axis_1e18_per_ohm_m_s": {"a": {"300 K": [0.029, 0.29, 2.9, 26], "600 K": [0.028, 0.28, 2.7, 26], "900 K": [0.027, 0.27, 2.7, 25]}, "c": {"300 K": [null, null, null, null], "600 K": [null, null, null, null], "900 K": [null, null, null, null]}}, "undoped_seebeck_coefficient_microvolt_per_K": {"900 K": -198}, "undoped_seebeck_coefficient_with_scattering_by_density_of_states_microvolt_per_K": {"900 K": -367}, "undoped_seebeck_coefficient_by_axis_microvolt_per_K": {"a": {"900 K": -198}, "c": {"900 K": null}}, "undoped_conductivity_over_relaxation_time_1e18_per_ohm_m_s": {"900 K": 3.6e-05}, "undoped_conductivity_over_relaxation_time_by_axis_1e18_per_ohm_m_s": {"a": {"900 K": 5.4e-05}, "c": {"900 K": null}}, "undoped_carriers_of_each_sign_per_cm3": {"900 K": 880000000000000.0}, "fermi_level_below_the_valence_band_top_eV": {"300 K": [-0.12, -0.06, 0.01, 0.16], "600 K": [-0.29, -0.17, -0.04, 0.15], "900 K": [-0.47, -0.29, -0.11, 0.14]}, "conductivity_mass_in_electron_masses": {"300 K": [1.5, 1.5, 1.5, 1.6], "600 K": [1.5, 1.5, 1.5, 1.6], "900 K": [1.6, 1.6, 1.6, 1.7]}, "seebeck_mass_in_electron_masses": {"300 K": [2.2, 2.2, 2.2, 1.8], "600 K": [2.0, 2.0, 2.0, 1.7], "900 K": [1.9, 1.8, 1.8, 1.6]}, "highest_power_factor_over_relaxation_time_1e10_W_per_m_K2_s": {"300 K": 9.2, "600 K": 20, "900 K": 29}, "doping_at_that_power_factor_per_cm3": {"300 K": 2e+20, "600 K": 4e+20, "900 K": 6e+20}, "seebeck_coefficient_at_that_power_factor_microvolt_per_K": {"300 K": 148, "600 K": 163, "900 K": 164}, "gap_of_these_bands_eV": 2.02}, "ground_state": {"method": "r²SCAN", "program": "dft", "energy_above_hull_meV_per_atom": 53, "magnetic_order": "none"}, "notes_on_the_results": {"notes": ["The bands have a gap of 2.02 eV, against a gap of 2.02 eV without spin–orbit coupling.", "Within 0.3 eV of their top, the valence bands have maxima at the zone-boundary point k = (0.5, 0.5, 0) (one valley) and at the zone-boundary point k = (0.5, 0.5, 0) (one valley, 0.04 eV lower). Here k is in the reciprocal axes of the conventional cell. Valleys with a barrier of under 15 meV between them count as one. Where two bands cross, the interpolation can make the crossing look like a valley.", "The sums count the calculated bands' states within 1.2 eV of the band edges, with BoltzTraP2's limit on the Fermi function's argument (fd._FD_XMAX) set to 60. For the second set, our script finds the mean squared velocity at each energy in bins of 0.005 meV, on up to eight randomly shifted k-meshes.", "BoltzTraP2 interpolated the bands from 553 k-points that symmetry leaves distinct, and misses further points near the edges by about 1 meV. The crystal's lattice planes lie up to 11.6 Å apart, so each k-point near a band edge was put on a line of 16 across the zone, at right angles to those planes. As a check, the sums were repeated with lines of half as many, and with a Fourier series that is smoother from one line to the next, each time with other random shifts. That changes the given tables of Seebeck coefficients and conductivities by 5% or less, with a coefficient's size taken as at least 86 μV/K and at most 500. Any that it changes by over 5%, or doesn't give, is null, as is an axis's coefficient wherever its conductivity is. So is any mass or power factor that rests on one, or itself changes by over 10%, or whose best doping isn't settled.", "The undoped values hang on the gap, and the coefficient above all on the assumption that electrons and holes have the same relaxation time. At 900 K they hold only for a perfect crystal, since a real one's defects can outnumber so few carriers. At 300 and 600 K so few carriers cross the gap that they aren't given.", "The values without an axis are for grains of all orientations side by side. It can conduct under 5% as well along c as it does at best, so the coefficient there is of little use."]}, "run_times": {"this_property": ["r²SCAN+SOC single point with band energies, 3 runs (14 atoms, 49 k-points): from 12 s (bands at 36 k-points) to 29 s (bands at 127 k-points) on 16 vCPUs (AMD EPYC), summing to 54 s.", "r²SCAN+SOC single point with band energies, 2 runs (14 atoms, 49 k-points): 43 s (bands at 200 k-points) and 53 s (bands at 201 k-points) on 16 vCPUs (Intel Xeon).", "BoltzTraP2, band interpolation and Boltzmann transport, 3 runs (14 atoms, 8 bands): from 31 s (305 irreducible k-points) to 39 s (553 irreducible k-points) on 4 vCPUs (AMD EPYC), summing to 1.8 min.", "BoltzTraP2, band interpolation and search for valleys (14 atoms, 8 bands, 158 irreducible k-points): 3 s on 4 vCPUs (Intel Xeon).", "Together these used 47 vCPU-minutes."]}}